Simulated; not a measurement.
{"series": "Core levels after adsorption of BCl3 on hydroxylated Al₂O₃", "what_changes": "its form and face", "about": "These values are gathered from the members' own records, and the series may have further members that aren't given here. A pair of members is compared in the methods that have both. The methods disagree on it if two put it in opposite orders, each by more than any stated margin, and it's otherwise too close to tell if one is within that margin. Signs are counted likewise. A percentage is null where the mean size is within the margin. Agreement between methods doesn't show that they're right.", "quantities": [{"quantity": "B 1s binding energy from the clean face's vacuum level, in eV", "methods_and_checks": ["Plane-wave PAW DFT in VASP 6.6.1, as the difference of total energies with and without a core hole, corrected on a surface for the hole's periodic images. Each functional takes the same structure, which r²SCAN+rVV10 in our DFT code relaxed, mostly from a learned potential's proposal. Each element's binding energies are tied to one measured line, so the functionals' agreement on their size shows little, and it's their changes between members that test them. The runs have a frozen core, and on our test molecules r²SCAN's 2p shifts of Al, Si, P and S were on average 6 to 7% larger than all-electron PySCF's, by up to 0.6 eV, and some metals' were off by as large a share or more. A small shift whose initial- and final-state parts nearly cancel can be off by a larger one. A member with unlike atoms of an element gives the sort that its note names. Unless the quantity names an element, that atom can be of another element from one member to the next, as the one that binds comes first. Outside metals each face has its own zero, its vacuum level, so a change of binding energy between faces includes that of their potentials, and spectra wouldn't show it as it stands. Members can differ in their site and coverage, and their own records have the known errors."], "members": [{"member": "hydroxylated α-Al₂O₃(0001), with 15.3 bridging OH per nm²", "note": "1s of B in BCl3, bonded to 3 Cl, and to O of the surface; its sort is unchecked against measurements", "r²SCAN": 197.41, "HSE06": 197.31, "PBEsol": 197.43}, {"member": "amorphous Al₂O₃ with 7.2 OH per nm²", "note": "1s of B in BCl3, bonded to 3 Cl, and to O of the surface; its sort is unchecked against measurements", "r²SCAN": 198.09, "HSE06": 198.0, "PBEsol": 198.06}], "agreement": {"margin": 0.1, "all methods": {"on_each_member's_sign": {"agree": 2, "disagree": 0}, "on_each_pair's_order": {"agree": 1, "disagree": 0}}, "HSE06 against r²SCAN": {"on_each_member's_sign": {"agree": 2, "disagree": 0}, "on_each_pair's_order": {"agree": 1, "disagree": 0}, "mean_difference": -0.095, "mean_absolute_difference_as_percent_of_the_mean_size": 0.0, "mean_absolute_difference_in_changes_between_members_as_percent_of_their_mean_size": 1.5}, "PBEsol against r²SCAN": {"on_each_member's_sign": {"agree": 2, "disagree": 0}, "on_each_pair's_order": {"agree": 1, "disagree": 0}, "mean_difference": -0.005, "mean_absolute_difference_as_percent_of_the_mean_size": 0.0, "mean_absolute_difference_in_changes_between_members_as_percent_of_their_mean_size": 7.4}}}, {"quantity": "shift from free BCl3's B bonded to 3 Cl, in eV", "methods_and_checks": ["Plane-wave PAW DFT in VASP 6.6.1, as the difference of total energies with and without a core hole, corrected on a surface for the hole's periodic images. Each functional takes the same structure, which r²SCAN+rVV10 in our DFT code relaxed, mostly from a learned potential's proposal. Each element's binding energies are tied to one measured line, so the functionals' agreement on their size shows little, and it's their changes between members that test them. The runs have a frozen core, and on our test molecules r²SCAN's 2p shifts of Al, Si, P and S were on average 6 to 7% larger than all-electron PySCF's, by up to 0.6 eV, and some metals' were off by as large a share or more. A small shift whose initial- and final-state parts nearly cancel can be off by a larger one. A member with unlike atoms of an element gives the sort that its note names. Unless the quantity names an element, that atom can be of another element from one member to the next, as the one that binds comes first. Outside metals each face has its own zero, its vacuum level, so a change of binding energy between faces includes that of their potentials, and spectra wouldn't show it as it stands. Members can differ in their site and coverage, and their own records have the known errors."], "members": [{"member": "hydroxylated α-Al₂O₃(0001), with 15.3 bridging OH per nm²", "note": "1s of B in BCl3, bonded to 3 Cl, and to O of the surface; counted from free BCl3's B bonded to 3 Cl; its sort is unchecked against measurements", "r²SCAN": -2.57, "HSE06": -2.67, "PBEsol": -2.54}, {"member": "amorphous Al₂O₃ with 7.2 OH per nm²", "note": "1s of B in BCl3, bonded to 3 Cl, and to O of the surface; counted from free BCl3's B bonded to 3 Cl; its sort is unchecked against measurements", "r²SCAN": -1.89, "HSE06": -1.98, "PBEsol": -1.92}], "agreement": {"margin": 0.1, "all methods": {"on_each_member's_sign": {"agree": 2, "disagree": 0}, "on_each_pair's_order": {"agree": 1, "disagree": 0}}, "HSE06 against r²SCAN": {"on_each_member's_sign": {"agree": 2, "disagree": 0}, "on_each_pair's_order": {"agree": 1, "disagree": 0}, "mean_difference": -0.095, "mean_absolute_difference_as_percent_of_the_mean_size": 4.3, "mean_absolute_difference_in_changes_between_members_as_percent_of_their_mean_size": 1.5}, "PBEsol against r²SCAN": {"on_each_member's_sign": {"agree": 2, "disagree": 0}, "on_each_pair's_order": {"agree": 1, "disagree": 0}, "mean_difference": 0.0, "mean_absolute_difference_as_percent_of_the_mean_size": 1.3, "mean_absolute_difference_in_changes_between_members_as_percent_of_their_mean_size": 8.8}}}, {"quantity": "Cl 2p3/2 binding energy from the clean face's vacuum level, in eV", "methods_and_checks": ["Plane-wave PAW DFT in VASP 6.6.1, as the difference of total energies with and without a core hole, corrected on a surface for the hole's periodic images. Each functional takes the same structure, which r²SCAN+rVV10 in our DFT code relaxed, mostly from a learned potential's proposal. Each element's binding energies are tied to one measured line, so the functionals' agreement on their size shows little, and it's their changes between members that test them. The runs have a frozen core, and on our test molecules r²SCAN's 2p shifts of Al, Si, P and S were on average 6 to 7% larger than all-electron PySCF's, by up to 0.6 eV, and some metals' were off by as large a share or more. A small shift whose initial- and final-state parts nearly cancel can be off by a larger one. A member with unlike atoms of an element gives the sort that its note names. Unless the quantity names an element, that atom can be of another element from one member to the next, as the one that binds comes first. Outside metals each face has its own zero, its vacuum level, so a change of binding energy between faces includes that of their potentials, and spectra wouldn't show it as it stands. Members can differ in their site and coverage, and their own records have the known errors."], "members": [{"member": "hydroxylated α-Al₂O₃(0001), with 15.3 bridging OH per nm²", "note": "2p3/2 of Cl in BCl3, bonded to B; its sort is unchecked against measurements", "r²SCAN": 203.53, "HSE06": 203.5, "PBEsol": 203.59}, {"member": "amorphous Al₂O₃ with 7.2 OH per nm²", "note": "2p3/2 of Cl in BCl3, bonded to B; its sort is unchecked against measurements", "r²SCAN": 204.19, "HSE06": 204.18, "PBEsol": 204.18}], "agreement": {"margin": 0.1, "all methods": {"on_each_member's_sign": {"agree": 2, "disagree": 0}, "on_each_pair's_order": {"agree": 1, "disagree": 0}}, "HSE06 against r²SCAN": {"on_each_member's_sign": {"agree": 2, "disagree": 0}, "on_each_pair's_order": {"agree": 1, "disagree": 0}, "mean_difference": -0.02, "mean_absolute_difference_as_percent_of_the_mean_size": 0.0, "mean_absolute_difference_in_changes_between_members_as_percent_of_their_mean_size": 3.0}, "PBEsol against r²SCAN": {"on_each_member's_sign": {"agree": 2, "disagree": 0}, "on_each_pair's_order": {"agree": 1, "disagree": 0}, "mean_difference": 0.025, "mean_absolute_difference_as_percent_of_the_mean_size": 0.0, "mean_absolute_difference_in_changes_between_members_as_percent_of_their_mean_size": 10.6}}}, {"quantity": "shift from free BCl3's Cl bonded to B, in eV", "methods_and_checks": ["Plane-wave PAW DFT in VASP 6.6.1, as the difference of total energies with and without a core hole, corrected on a surface for the hole's periodic images. Each functional takes the same structure, which r²SCAN+rVV10 in our DFT code relaxed, mostly from a learned potential's proposal. Each element's binding energies are tied to one measured line, so the functionals' agreement on their size shows little, and it's their changes between members that test them. The runs have a frozen core, and on our test molecules r²SCAN's 2p shifts of Al, Si, P and S were on average 6 to 7% larger than all-electron PySCF's, by up to 0.6 eV, and some metals' were off by as large a share or more. A small shift whose initial- and final-state parts nearly cancel can be off by a larger one. A member with unlike atoms of an element gives the sort that its note names. Unless the quantity names an element, that atom can be of another element from one member to the next, as the one that binds comes first. Outside metals each face has its own zero, its vacuum level, so a change of binding energy between faces includes that of their potentials, and spectra wouldn't show it as it stands. Members can differ in their site and coverage, and their own records have the known errors."], "members": [{"member": "hydroxylated α-Al₂O₃(0001), with 15.3 bridging OH per nm²", "note": "2p3/2 of Cl in BCl3, bonded to B; counted from free BCl3's Cl bonded to B; its sort is unchecked against measurements", "r²SCAN": -3.34, "HSE06": -3.39, "PBEsol": -3.28}, {"member": "amorphous Al₂O₃ with 7.2 OH per nm²", "note": "2p3/2 of Cl in BCl3, bonded to B; counted from free BCl3's Cl bonded to B; its sort is unchecked against measurements", "r²SCAN": -2.68, "HSE06": -2.71, "PBEsol": -2.69}], "agreement": {"margin": 0.1, "all methods": {"on_each_member's_sign": {"agree": 2, "disagree": 0}, "on_each_pair's_order": {"agree": 1, "disagree": 0}}, "HSE06 against r²SCAN": {"on_each_member's_sign": {"agree": 2, "disagree": 0}, "on_each_pair's_order": {"agree": 1, "disagree": 0}, "mean_difference": -0.04, "mean_absolute_difference_as_percent_of_the_mean_size": 1.3, "mean_absolute_difference_in_changes_between_members_as_percent_of_their_mean_size": 3.0}, "PBEsol against r²SCAN": {"on_each_member's_sign": {"agree": 2, "disagree": 0}, "on_each_pair's_order": {"agree": 1, "disagree": 0}, "mean_difference": 0.025, "mean_absolute_difference_as_percent_of_the_mean_size": 1.2, "mean_absolute_difference_in_changes_between_members_as_percent_of_their_mean_size": 10.6}}}, {"quantity": "shift from the substrate's own line, of a surface atom that the species has changed, in eV", "methods_and_checks": ["Plane-wave PAW DFT in VASP 6.6.1, as the difference of total energies with and without a core hole, corrected on a surface for the hole's periodic images. Each functional takes the same structure, which r²SCAN+rVV10 in our DFT code relaxed, mostly from a learned potential's proposal. Each element's binding energies are tied to one measured line, so the functionals' agreement on their size shows little, and it's their changes between members that test them. The runs have a frozen core, and on our test molecules r²SCAN's 2p shifts of Al, Si, P and S were on average 6 to 7% larger than all-electron PySCF's, by up to 0.6 eV, and some metals' were off by as large a share or more. A small shift whose initial- and final-state parts nearly cancel can be off by a larger one. A member with unlike atoms of an element gives the sort that its note names. Unless the quantity names an element, that atom can be of another element from one member to the next, as the one that binds comes first. Outside metals each face has its own zero, its vacuum level, so a change of binding energy between faces includes that of their potentials, and spectra wouldn't show it as it stands. Members can differ in their site and coverage, and their own records have the known errors."], "members": [{"member": "hydroxylated α-Al₂O₃(0001), with 15.3 bridging OH per nm²", "note": "1s of surface O bonded to H and Al, and to B of the species; its sort is unchecked against measurements", "r²SCAN": 2.76, "HSE06": 2.78, "PBEsol": 2.61}, {"member": "amorphous Al₂O₃ with 7.2 OH per nm²", "note": "1s of surface O bonded to H and Al, and to B of the species; its sort is unchecked against measurements", "r²SCAN": 2.81, "HSE06": 2.83, "PBEsol": 2.71}], "agreement": {"margin": 0.1, "all methods": {"on_each_member's_sign": {"agree": 2, "disagree": 0}, "on_each_pair's_order": {"agree": 0, "disagree": 0, "too_close_to_tell": 1}}, "HSE06 against r²SCAN": {"on_each_member's_sign": {"agree": 2, "disagree": 0}, "on_each_pair's_order": {"agree": 0, "disagree": 0, "too_close_to_tell": 1}, "mean_difference": 0.02, "mean_absolute_difference_as_percent_of_the_mean_size": 0.7, "mean_absolute_difference_in_changes_between_members_as_percent_of_their_mean_size": null}, "PBEsol against r²SCAN": {"on_each_member's_sign": {"agree": 2, "disagree": 0}, "on_each_pair's_order": {"agree": 0, "disagree": 0, "too_close_to_tell": 1}, "mean_difference": -0.125, "mean_absolute_difference_as_percent_of_the_mean_size": 4.5, "mean_absolute_difference_in_changes_between_members_as_percent_of_their_mean_size": null}}}]}